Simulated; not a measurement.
{"formula": "RbMnCl3·2H2O", "space_group": "P-1", "property": "band gap", "method": {"name": "HSE06, without phonons or spin–orbit coupling", "program": "dft", "known_error": "We have no test on such salts of divalent manganese, and in our tests on ten ionic halides without moments, to which it gave 4 to 6 eV, HSE06 was 1.1 to 2.6 eV narrower than the measured band gap."}, "notes": ["Whether the gap is direct is judged in the zone of the magnetic cell, which is twice as large as the crystal's primitive cell and folds its bands.", "Excitations within a partly filled d shell can absorb light far below this gap.", "The remaining notes are on the crystal's structure and ground state.", "r²SCAN+U can choose the wrong magnetic order, or give one to a crystal that really has none."], "values": {"band_gap_eV": 5.31, "gap_type": "indirect, but nearly direct", "least_direct_gap_eV": 5.33, "sizes_of_the_largest_moments_within_atomic_spheres_μB": {"Mn": 4.26}}, "structure": {"cell": {"a": 6.579, "b": 7.024, "c": 8.997, "alpha": 91.91, "beta": 108.27, "gamma": 113.06}, "sites": [["Rb", "2i", 0.24, 0.0642, 0.3291], ["Mn", "2i", 0.4989, 0.3309, 0.8308], ["O", "2i", 0.2487, 0.7523, 0.999], ["O", "2i", 0.2439, 0.4251, 0.6701], ["H", "2i", 0.0866, 0.7164, 0.9907], ["H", "2i", 0.1239, 0.4544, 0.694], ["H", "2i", 0.2491, 0.4735, 0.5704], ["H", "2i", 0.2687, 0.8158, 0.9065], ["Cl", "2i", 0.2601, 0.5801, 0.3465], ["Cl", "2i", 0.2545, 0.2816, 0.0085], ["Cl", "2i", 0.2728, 0.9533, 0.693]], "relaxed_in": "r²SCAN+U (U = 1.7 eV on Mn)", "starting_structure": "a measured one from the Crystallography Open Database"}, "ground_state": {"method": "r²SCAN+U", "program": "dft", "energy_above_hull_meV_per_atom": 0, "band_gap_eV": 4.59, "magnetic_order": "antiferromagnetic"}, "run_times": {"this_property": ["HSE06 single point with band energies (44 atoms, 12 k-points, bands at 9 k-points, spin-polarised): 87 s on 32 vCPUs (AMD EPYC)."]}}